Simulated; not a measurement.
{"formula": "C37H28O4", "space_group": "I-4", "property": "effective masses", "method": {"name": "r²SCAN+rVV10 without spin–orbit coupling or phonons, as the bare bands' conductivity masses, averaged over each edge's carriers at 300 K", "program": "The DFT code and BoltzTraP2 26.3.1"}, "notes": ["A carrier's mass is the harmonic mean over directions.", "The distance to the next band is the least at one k-point, among the states within 0.1 eV of the edge.", "A density-of-states mass gives the effective density of states at 300 K, and can lie under the conductivity mass where a band isn't parabolic.", "Coordinates of k are in the reciprocal axes of the conventional cell.", "The remaining notes are on the crystal's structure and ground state.", "In a crystal of molecules, the gap in r²SCAN+rVV10 was typically 35 to 45% narrower than by G₀W₀ in our tests."], "structure": {"cell": {"a": 12.924, "c": 8.466}, "sites": [["C", "2a", 0, 0, 0], ["C", "8g", 0.0244, 0.3234, 0.1485], ["C", "8g", 0.0119, 0.9042, 0.8961], ["C", "8g", 0.0152, 0.2633, 0.6881], ["C", "8g", 0.0364, 0.3487, 0.5946], ["C", "8g", 0.0522, 0.6542, 0.0742], ["C", "8g", 0.0891, 0.1852, 0.7036], ["C", "8g", 0.1311, 0.3581, 0.5152], ["C", "8g", 0.1826, 0.1915, 0.6205], ["C", "8g", 0.2035, 0.2771, 0.5281], ["H", "8g", 0.0213, 0.591, 0.5822], ["H", "8g", 0.017, 0.8345, 0.9685], ["H", "8g", 0.0583, 0.7412, 0.7487], ["H", "8g", 0.0905, 0.305, 0.2179], ["H", "8g", 0.0817, 0.9116, 0.8236], ["H", "8g", 0.1287, 0.7623, 0.3682], ["H", "8g", 0.2174, 0.7765, 0.0346], ["O", "8g", 0.0776, 0.1011, 0.7968]], "relaxed_in": "r²SCAN+rVV10", "starting_structure": "a measured one from the Crystallography Open Database"}, "values": {"electron_mass_mₑ": 11, "electron_masses_by_direction_mₑ": {"in the ab plane": 12, "along c": 8.9}, "electron_density_of_states_mass_mₑ": 7.8, "effective_density_of_conduction_states_at_300_K_per_cm3": 5.5e+20, "conduction_bottom_at": "zone-boundary point k = (1, 0, 0)", "distance_to_the_next_conduction_band_eV": 0.01, "hole_mass_mₑ": 8.7, "hole_masses_by_direction_mₑ": {"in the ab plane": 15, "along c": 4.8}, "hole_density_of_states_mass_mₑ": 8.2, "effective_density_of_valence_states_at_300_K_per_cm3": 5.9e+20, "valence_top_at": "near k = (0, 0, 0.63)", "distance_to_the_next_valence_band_eV": 0.02}, "ground_state": {"method": "r²SCAN+rVV10", "program": "dft", "energy_above_hull_meV_per_atom": 323, "magnetic_order": "none"}, "notes_on_the_results": {"notes": ["The remaining notes are on the crystal's structure and ground state.", "Its volume ends 7% smaller than in the measured structure from which it began. The calculation leaves out thermal and zero-point expansion."], "on_the_method": {"known_error": "We have no test on crystals of molecules or on bands as narrow as its electrons' and holes', whose masses depend strongly on the functional, and whose real carriers often hop as small polarons."}}, "run_times": {"this_property": ["r²SCAN+rVV10 single point with band energies, 6 runs (69 atoms, 3×3×3 k-mesh): from 11 s (bands at 1 k-point) to 2.1 min (bands at 320 k-points) on 16 vCPUs (AMD EPYC), summing to 5.8 min.", "BoltzTraP2, band interpolation and Boltzmann transport (69 atoms, 10 bands, 111 irreducible k-points): 4 s on 4 vCPUs (AMD EPYC).", "Together these used 93 vCPU-minutes."]}}